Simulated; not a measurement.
{"formula": "AuAlSe2", "space_group": "Ibam", "property": "point defect", "of": {"defect": "Au vacancy"}, "method": {"name": "r²SCAN+rVV10 supercell at one k-point, searched from several starting structures in PBEsol, corrected for its size, and set against HSE06's band edges", "program": "VASP 6.6.1, with our DFT code for the band edges and the permittivity, and pydefect 0.10.1 for the correction"}, "notes": ["Charges from +1 to −1 were calculated, in a supercell of 48 atoms whose images lie 11.3 Å apart. There, at one mean-value k-point, away from Γ, VASP relaxed seven defect structures with PBEsol, and then, with r²SCAN+rVV10, the best at each charge that the defect held. A relaxation stops, often at its first step in the second functional, once it is predicted to gain under 4 meV more in the first or 8 meV in the second, and that gain is counted. One that runs out of steps may have up to 50 meV left. The size correction (after Kumagai and Oba) uses a static permittivity of 5.9 to 9.5 by axis.", "The remaining notes are on the crystal's structure and ground state.", "The gap in r²SCAN+rVV10 is typically 20 to 30% too narrow, by our tests.", "With spin–orbit coupling a gap in r²SCAN+rVV10 is usually too narrow, so it needn't be nearer the real one than the gap without."], "caution": "The crystal's structure or ground state is in some doubt; see the notes after the results.", "values": {"host_band_gap_eV": 2.03, "stable_charges": [0, -1], "transition_levels": [{"charges": "0/-1", "above_valence_band_eV": 0.07, "below_conduction_band_eV": 1.97, "kind": "shallow acceptor"}], "formation_energy_with_fermi_level_at_valence_band_top_eV": {"0": 0.67, "-1": 0.74}, "formation_energy_with_fermi_level_in_mid_gap_eV": -0.28, "growth_for_these_energies": {"favours_the_defect": "most", "chemical_potentials_from_elements_at_0_K_eV": {"Au": 0.0}, "in_equilibrium_with": ["elemental Au"]}}, "structure": {"cell": {"a": 6.598, "b": 9.407, "c": 6.189}, "sites": [["Au", "4c", 0, 0, 0], ["Al", "4b", 0.5, 0, 0.25], ["Se", "8j", 0.1911, 0.3551, 0]], "relaxed_in": "r²SCAN+rVV10", "starting_structure": "a guess, made by putting other elements into another crystal's structure, and relaxing or resizing it with learned potentials"}, "ground_state": {"method": "r²SCAN+rVV10", "program": "our DFT code", "energy_above_hull_meV_per_atom": 1, "magnetic_order": "none"}, "notes_on_the_results": {"notes": ["Aligned by the mean electrostatic potential, HSE06's valence-band top lies 0.30 eV below r²SCAN+rVV10's, and its conduction-band bottom 0.14 eV above r²SCAN+rVV10's, whose gap is 1.60 eV with the supercell's settings. These values leave out spin–orbit coupling, which narrows the ground state's gap by 0.13 eV. Unless it is said below, a deep level stays put while those edges move, so its depth changes by that edge's shift.", "The level (0/−1) is shallow: no deeper state of its hole was found by a search that began in PBEsol, and a hydrogen-like model with a calculated band mass of 0.31 free-electron masses binds it by roughly 0.066 eV.", "At a charge of −1, its 2 nearest Se (at first 2.45 Å away) move about 0.15 Å inwards.", "With the Fermi level less than 1.29 eV below the conduction-band bottom its energy is below zero, so it would form until it had pushed the Fermi level back.", "The remaining notes are on the crystal's structure and ground state.", "Only estimates put some other structures of this formula higher, so one may still be lower. They rest partly on a stored DFT result in our DFT code's r²SCAN+D4, shifted by a fit to the scale of our DFT code's r²SCAN+rVV10, and partly on a structure that a learned potential relaxed, and DFT didn't."], "on_the_method": {"known_error": "This sort of defect wasn't checked systematically, but donors' levels deeper than 0.1 eV were 0.4 eV from measured ones on average, and anion vacancies' 0.6 eV; formation energies were 0.5 eV off for Schottky and Frenkel pairs, nearly all in halides, and a like calculation of neutral oxygen vacancies was 0.8 eV off."}}, "run_times": {"this_property": ["Our DFT code, r²SCAN single point, 2 runs (8 atoms): 5 s (48 k-points) and 9 s (192 k-points) on 4 vCPUs (AMD EPYC).", "Our DFT code, r²SCAN single point with band energies, 5 runs (8 atoms, 48 k-points): from 5 s (bands at 7 k-points) to 16 s (bands at 76 k-points) on 4 vCPUs (AMD EPYC), summing to 38 s.", "Our DFT code, HSE06 single point with band energies (8 atoms, 48 k-points, bands at 2 k-points): 20 s on 16 vCPUs (AMD EPYC).", "Our DFT code, r²SCAN single point with band energies (8 atoms, 5×5×5 k-mesh, bands at 4 k-points): 9 s on 4 vCPUs (Intel Xeon).", "Our DFT code, r²SCAN DFPT Γ-point phonons, permittivity and Born charges with their ground state (8 atoms, 72 k-points, further k-points of its own for the field's response): 40 s on 16 vCPUs (Intel Xeon).", "pydefect, finite-size charge corrections, 7 runs: 2 to 3 s each on 4 vCPUs, summing to 17 s.", "Its runs, timed or not, include those on the perfect crystal, and any on an element, but not those behind its hull of competing phases."]}}